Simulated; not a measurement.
{"series": "AlH(CH3)2* + TiI4* → AlH(CH3)2I* + TiI3*, on the clean faces of conductors", "what_changes": "the face", "about": "These values are gathered from the members' own records, and the series may have further members that aren't given here. A pair of members is compared in the methods that have both. The methods disagree on it if two put it in opposite orders, each by more than any stated margin, and it's otherwise too close to tell if one is within that margin. Signs are counted likewise. A percentage is null where the mean size is within the margin. Agreement between methods doesn't show that they're right.", "quantities": [{"quantity": "the reaction's energy, in eV"}, {"quantity": "the barrier, as the rise from the reactants to the highest of them, the top and the products, in eV", "methods_and_checks": ["Plane-wave PAW DFT. rev-vdW-DF2 made the structures and vibrations, from starts that learned potentials proposed, and r²SCAN+rVV10, optB88-vdW and RPBE are single points on those structures. optB88-vdW is close kin to rev-vdW-DF2, so their agreement shows little, and RPBE has no dispersion, so it binds large fragments too weakly. A star marks what is adsorbed. Each fragment is alone in its cell on a clean face, where a film that grows is crowded and rough. Energies are electronic, with no zero-point energy unless they say so. Against 15 barriers of small molecules on Ru, Rh, Ir and NiAl, derived from measurements (three are those of functionals that match molecular beams, one of them RPBE), the mean absolute error was 0.41 eV (46% of the mean size) in rev-vdW-DF2, 0.50 (55%) in r²SCAN+rVV10, 0.35 (39%) in optB88-vdW and 0.16 (18%) in RPBE. On average rev-vdW-DF2 put the 7 from the gas 0.56 eV (77%) too low, the 5 splittings on the surface 0.29 eV (31%) too low and the 3 recombinations 0.28 eV (22%) too high. In rev-vdW-DF2, 29 differences between them of over 0.2 eV (0.87 on average) were 58% off, and 86% had the right sign. So rev-vdW-DF2 missed our pass mark (0.2 eV and 25%, with differences under 50% off and 85% right in sign). RPBE met it. Trends between faces are barely tested. No measured case had a halogen, a precursor or a large ligand, or was on Mo or a silicide. In all 26 whole reactions that were checked against tabulated enthalpies (of metal halides, carbonyls and RuO₄), all four methods put the way from the gaseous precursor to the film too far uphill, by a mean 1.6 to 1.9 eV a molecule (47% to 57% of the mean size). Their spread doesn't show this error, and how it's shared among the steps is unknown."], "members": [{"member": "Al₃Ti(110)", "note": "TiI4* has a moment in r²SCAN+rVV10 that differs from rev-vdW-DF2's by over 2 μB, so that energy may include the slab's own magnetism. The top has a moment in r²SCAN+rVV10 that differs from rev-vdW-DF2's by over 2 μB, so that energy may include the slab's own magnetism.", "rev-vdW-DF2": 0.11, "r²SCAN+rVV10": 0.15, "optB88-vdW": 0.08, "RPBE": 0.31}, {"member": "γ-TiAl(110)", "note": "On the lowest proposed path DFT couldn't converge this step's saddle, so the barrier is only an estimate, which may be too high or too low. TiI4* is taken as it lands from the gas, with no full bond from its Ti to the slab. A form with one may be much lower, and may be the one in which it lands on another face. TiI4* has a moment, but r²SCAN+rVV10 would make the whole slab a magnet. So that method ran without spin, and its energy includes rev-vdW-DF2's change with spin, of -0.06 eV. TiI4* has a moment in RPBE that differs from rev-vdW-DF2's by over 2 μB, so that energy may include the slab's own magnetism. The top has a moment, but r²SCAN+rVV10 would make the whole slab a magnet. So that method ran without spin, and its energy includes rev-vdW-DF2's change with spin, of -0.02 eV. The top has a moment in RPBE that differs from rev-vdW-DF2's by over 2 μB, so that energy may include the slab's own magnetism. ", "rev-vdW-DF2": 0.0, "r²SCAN+rVV10": 0.0, "optB88-vdW": 0.0, "RPBE": 0.0}]}]}